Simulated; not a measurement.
{"formula": "CsMgUBr6", "space_group": "P-31c", "property": "electric field gradients and quadrupole couplings", "method": {"name": "r²SCAN+U (U = 1 eV on uranium)", "program": "dft", "known_error": "In our tests on 74 crystals, none a known magnet or with a U, 83 quadrupole couplings lay typically 10% from the measured ones, but small ones can be far off, and in four salts with nearly degenerate d orbitals Fe's Mössbauer splittings were mostly 1.6 to 3 times too large."}, "notes": ["The gradients are for atoms at rest. Vzz is the tensor's principal value of largest size. A coupling is the size of eQVzz/h, for the isotope's tabulated quadrupole moment Q (Stone, IAEA, INDC(NDS)-0833, 2021).", "Spin–orbit coupling is left out, which can move the gradients at and beside U. In our tests it moved some heavy elements' by next to nothing, and Bi's in Bi₂Se₃ by over half.", "The gradients are those of the magnetic state, whose order, uneven filling of the orbitals or slight distortion can give a site a gradient or an asymmetry that the structure's symmetry forbids. Where it makes a site's atoms differ, the largest is given. An NQR line leaves out the hyperfine field of that order, which would split it.", "The remaining notes are on the crystal's structure and ground state.", "The ground state's moments on uranium are the spins alone, without the orbital moments that spin–orbit coupling brings. The real moments on uranium, and their order, may be quite different, or they may vanish.", "In our tests on UO₂, CeO₂ and CeF₃, the gap in r²SCAN+U was about 1 to 3 eV too narrow (against the measured gaps in Chen and Kaltsoyannis, J. Phys. Chem. C 126, 11426, 2022; Lukens et al., Chemical Science, 2023; and Itoh et al., Journal of Luminescence, 2009).", "With spin–orbit coupling a gap in r²SCAN+U is usually too narrow, so it needn't be nearer the real one than the gap without.", "r²SCAN+U can choose the wrong magnetic order, or give one to a crystal that really has none."], "caution": "The crystal's structure or ground state is in some doubt; see the notes after the results.", "values": {"sites": {"Cs": {"Vzz_1e21_V_per_m2": -4.03, "asymmetry": 0.0, "isotope": "133Cs", "quadrupole_coupling_size_MHz": 0.334, "highest_NQR_line_MHz": 0.072}, "Mg": {"Vzz_1e21_V_per_m2": -0.153, "asymmetry": 0.0, "isotope": "25Mg", "quadrupole_coupling_size_MHz": 0.735, "highest_NQR_line_MHz": 0.221}, "U": {"Vzz_1e21_V_per_m2": null}, "Br": {"Vzz_1e21_V_per_m2": -9.7, "asymmetry": 0.52, "Vzz_axis": "at 89° to its shortest bond (to Mg)", "isotope": "79Br", "quadrupole_coupling_size_MHz": 72.4, "highest_NQR_line_MHz": 37.8}}}, "structure": {"cell": {"a": 7.302, "c": 16.185}, "sites": [["Cs", "2b", 0, 0, 0], ["Mg", "2c", "1/3", "2/3", 0.25], ["U", "2d", "2/3", "1/3", 0.25], ["Br", "12i", 0.0239, 0.3811, 0.1513]], "relaxed_in": "r²SCAN+U (U = 1 eV on uranium)", "starting_structure": "a calculated one from the Alexandria database"}, "ground_state": {"method": "r²SCAN+U", "program": "dft", "energy_above_hull_meV_per_atom": 40, "magnetic_order": "ferromagnetic", "kind_of_order_is_decided_in_this_method": false}, "notes_on_the_results": {"notes": ["In 10²¹ V/m², Vzz comes out as +6.08 (asymmetry 0.00) at U. That isn't given as a value, since the f shell may be partly filled, and this calculation can't be relied on for which of its orbitals are filled.", "By Löwdin's projections, Br's p orbital along the axis of Vzz holds 1.89 electrons, and the two across it 1.81 each on average. These counts move charge from anions to cations, so they compare only between sites with like neighbours, and to about 0.03 electron. In our tests an imbalance of under 0.2 electron followed the gradient poorly.", "The remaining notes are on the crystal's structure and ground state.", "The magnetic order is undecided, since the lowest states are too close to rank with confidence. The spins lie 7.3 Å or more apart and hardly couple, so they would be paramagnetic at all but the lowest temperatures.", "The electrons with a U may settle in several states, and this is the lowest that a search found in this cell."]}, "run_times": {"this_property": ["r²SCAN+U single point with electric field gradients (18 atoms, 75 k-points, spin-polarised): 38 s on 16 vCPUs (Intel Xeon).", "r²SCAN+U single point (18 atoms, 75 k-points, spin-polarised): 47 s on 16 vCPUs (Intel Xeon).", "Together these used 23 vCPU-minutes."]}}